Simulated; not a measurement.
{"formula": "C13H13Cl3N2OPt", "space_group": "P-1", "property": "electric field gradients and quadrupole couplings", "method": {"name": "r²SCAN+rVV10", "program": "dft", "known_error": "In our tests on 74 crystals, 83 quadrupole couplings of various elements lay typically 10% from the measured ones, and within 25% four times in five, though small ones can be far off."}, "notes": ["The gradients are for atoms at rest. Vzz is the tensor's principal value of largest size. A coupling is the size of eQVzz/h, for the isotope's tabulated quadrupole moment Q (Stone, IAEA, INDC(NDS)-0833, 2021). A site's number counts its element's sites in the structure's order.", "Spin–orbit coupling is left out, which can move the gradients at and beside Pt. In our tests it moved some heavy elements' by next to nothing, and Bi's in Bi₂Se₃ by over half.", "Our tests had no ²H, and no ¹⁴N in a molecule. Where water or a CH₃, NH₃ or NH₄ group turns, a measured coupling is an average, and can be far smaller.", "The remaining notes are on the crystal's structure and ground state.", "In a crystal of molecules, the gap in r²SCAN+rVV10 was typically 35 to 45% narrower than by G₀W₀ in our tests."], "caution": "Some of these results are doubtful; see the notes after them.", "values": {"sites": {"N1": {"Vzz_1e21_V_per_m2": 1.88, "asymmetry": 0.93, "isotope": "14N", "quadrupole_coupling_size_MHz": 0.928, "highest_NQR_line_MHz": 0.912}, "N2": {"Vzz_1e21_V_per_m2": -4.39, "asymmetry": 0.11, "isotope": "14N", "quadrupole_coupling_size_MHz": 2.17, "highest_NQR_line_MHz": 1.68}, "H1": {"Vzz_1e21_V_per_m2": 2.81, "asymmetry": 0.04, "isotope": "2H", "quadrupole_coupling_size_MHz": 0.194, "highest_NQR_line_MHz": 0.148}, "H2": {"Vzz_1e21_V_per_m2": 2.82, "asymmetry": 0.06, "isotope": "2H", "quadrupole_coupling_size_MHz": 0.195, "highest_NQR_line_MHz": 0.149}, "H3": {"Vzz_1e21_V_per_m2": 2.78, "asymmetry": 0.03, "isotope": "2H", "quadrupole_coupling_size_MHz": 0.192, "highest_NQR_line_MHz": 0.146}, "H4": {"Vzz_1e21_V_per_m2": 2.79, "asymmetry": 0.08, "isotope": "2H", "quadrupole_coupling_size_MHz": 0.193, "highest_NQR_line_MHz": 0.148}, "H5": {"Vzz_1e21_V_per_m2": 2.82, "asymmetry": 0.02, "isotope": "2H", "quadrupole_coupling_size_MHz": 0.195, "highest_NQR_line_MHz": 0.147}, "H6": {"Vzz_1e21_V_per_m2": 2.63, "asymmetry": 0.11, "isotope": "2H", "quadrupole_coupling_size_MHz": 0.182, "highest_NQR_line_MHz": 0.141}, "H7": {"Vzz_1e21_V_per_m2": 2.72, "asymmetry": 0.07, "isotope": "2H", "quadrupole_coupling_size_MHz": 0.188, "highest_NQR_line_MHz": 0.144}, "H8": {"Vzz_1e21_V_per_m2": 2.73, "asymmetry": 0.07, "isotope": "2H", "quadrupole_coupling_size_MHz": 0.189, "highest_NQR_line_MHz": 0.145}, "H9": {"Vzz_1e21_V_per_m2": 2.75, "asymmetry": 0.02, "isotope": "2H", "quadrupole_coupling_size_MHz": 0.19, "highest_NQR_line_MHz": 0.143}, "H10": {"Vzz_1e21_V_per_m2": 2.75, "asymmetry": 0.03, "isotope": "2H", "quadrupole_coupling_size_MHz": 0.19, "highest_NQR_line_MHz": 0.144}, "H11": {"Vzz_1e21_V_per_m2": 2.71, "asymmetry": 0.01, "isotope": "2H", "quadrupole_coupling_size_MHz": 0.187, "highest_NQR_line_MHz": 0.141}, "H12": {"Vzz_1e21_V_per_m2": 2.71, "asymmetry": 0.04, "isotope": "2H", "quadrupole_coupling_size_MHz": 0.187, "highest_NQR_line_MHz": 0.142}, "H13": {"Vzz_1e21_V_per_m2": 2.76, "asymmetry": 0.06, "isotope": "2H", "quadrupole_coupling_size_MHz": 0.191, "highest_NQR_line_MHz": 0.146}, "Pt": {"Vzz_1e21_V_per_m2": null}, "C1": {"Vzz_1e21_V_per_m2": 4.16, "asymmetry": 0.05}, "C2": {"Vzz_1e21_V_per_m2": -2.51, "asymmetry": 0.57}, "C3": {"Vzz_1e21_V_per_m2": 2.97, "asymmetry": 0.29}, "C4": {"Vzz_1e21_V_per_m2": 3.19, "asymmetry": 0.14}, "C5": {"Vzz_1e21_V_per_m2": -3.5, "asymmetry": 0.81}, "C6": {"Vzz_1e21_V_per_m2": -2.21, "asymmetry": 0.77}, "C7": {"Vzz_1e21_V_per_m2": 3.3, "asymmetry": 0.97}, "C8": {"Vzz_1e21_V_per_m2": -0.65, "asymmetry": 0.54}, "C9": {"Vzz_1e21_V_per_m2": 5.53, "asymmetry": 0.19}, "C10": {"Vzz_1e21_V_per_m2": 3.08, "asymmetry": 0.24}, "C11": {"Vzz_1e21_V_per_m2": 1.83, "asymmetry": 0.53}, "C12": {"Vzz_1e21_V_per_m2": 3.45, "asymmetry": 0.16}, "C13": {"Vzz_1e21_V_per_m2": 4.05, "asymmetry": 0.08}, "O": {"Vzz_1e21_V_per_m2": -17.2, "asymmetry": 0.23, "isotope": "17O", "quadrupole_coupling_size_MHz": 10.6, "highest_NQR_line_MHz": 3.16}, "Cl1": {"Vzz_1e21_V_per_m2": 25.8, "asymmetry": 0.05, "Vzz_axis": "towards a neighbouring Pt", "isotope": "35Cl", "quadrupole_coupling_size_MHz": 50.9, "highest_NQR_line_MHz": 25.5}, "Cl2": {"Vzz_1e21_V_per_m2": 27.9, "asymmetry": 0.06, "Vzz_axis": "towards a neighbouring Pt", "isotope": "35Cl", "quadrupole_coupling_size_MHz": 55.0, "highest_NQR_line_MHz": 27.5}, "Cl3": {"Vzz_1e21_V_per_m2": 27.1, "asymmetry": 0.04, "Vzz_axis": "towards a neighbouring Pt", "isotope": "35Cl", "quadrupole_coupling_size_MHz": 53.5, "highest_NQR_line_MHz": 26.8}}}, "structure": {"cell": {"a": 6.602, "b": 10.503, "c": 11.499, "alpha": 92.67, "beta": 106.06, "gamma": 107.02}, "sites": [["N", "2i", 0.0595, 0.4254, 0.2536], ["N", "2i", 0.1741, 0.7725, 0.9292], ["H", "2i", 0.0357, 0.2318, 0.7279], ["H", "2i", 0.1959, 0.6993, 0.4547], ["H", "2i", 0.1933, 0.038, 0.4586], ["H", "2i", 0.2199, 0.3942, 0.9179], ["H", "2i", 0.1931, 0.099, 0.6064], ["H", "2i", 0.2553, 0.4779, 0.4342], ["H", "2i", 0.2488, 0.9711, -0.004], ["H", "2i", 0.3557, 0.5365, 0.0719], ["H", "2i", 0.4445, 0.101, 0.5785], ["H", "2i", 0.447, 0.2042, 0.3616], ["H", "2i", 0.4651, 0.3772, 0.3865], ["H", "2i", 0.4393, 0.269, 0.7674], ["H", "2i", 0.4851, 0.0429, 0.8065], ["Pt", "2i", 0.0826, 0.2372, 0.2353], ["C", "2i", 0.0104, 0.329, 0.7326], ["C", "2i", 0.0807, 0.5444, 0.8437], ["C", "2i", 0.1135, 0.4196, 0.8389], ["C", "2i", 0.1221, 0.6347, 0.3678], ["C", "2i", 0.1551, 0.5111, 0.3578], ["C", "2i", 0.2004, 0.6514, 0.9471], ["C", "2i", 0.2825, 0.8782, 0.0158], ["C", "2i", 0.2816, 0.1142, 0.5386], ["C", "2i", 0.3211, 0.2533, 0.5044], ["C", "2i", 0.3392, 0.6344, 0.0564], ["C", "2i", 0.3657, 0.2736, 0.3857], ["C", "2i", 0.4275, 0.8684, 0.126], ["C", "2i", 0.4542, 0.7443, 0.1466], ["O", "2i", 0.3291, 0.3475, 0.5747], ["Cl", "2i", 0.0699, 0.0148, 0.2043], ["Cl", "2i", 0.1706, 0.8217, 0.6549], ["Cl", "2i", 0.3331, 0.2966, 0.1232]], "relaxed_in": "r²SCAN+rVV10", "starting_structure": "a measured one from the Crystallography Open Database"}, "ground_state": {"method": "r²SCAN+rVV10", "program": "dft", "energy_above_hull_meV_per_atom": 231, "magnetic_order": "none"}, "notes_on_the_results": {"notes": ["In 10²¹ V/m², Vzz comes out as −22.9 (asymmetry 0.54) at Pt. That isn't given as a value, since it's what is left of large parts that cancel, on which our codes have disagreed.", "By Löwdin's projections, Cl1's p orbital along the axis of Vzz holds 1.54 electrons, and the two across it 1.96 each on average; Cl2's p orbital along the axis of Vzz holds 1.52 electrons, and the two across it 1.97 each on average; Cl3's p orbital along the axis of Vzz holds 1.53 electrons, and the two across it 1.97 each on average. These counts move charge from anions to cations, so they compare only between sites with like neighbours, and to about 0.03 electron. In our tests such counts followed large changes of a gradient, but not always those of about 10%.", "Where the asymmetry is near 1, Vzz's sign and axis say little."]}, "run_times": {"this_property": ["r²SCAN+rVV10 single point with electric field gradients (66 atoms, 72 k-points): 62 s on 16 vCPUs (Intel Xeon).", "r²SCAN+rVV10 single point (66 atoms, 72 k-points): 47 s on 16 vCPUs (AMD EPYC).", "Together these used 29 vCPU-minutes."]}}